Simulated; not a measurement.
{"formula": "GdPaO4", "space_group": "R-3m", "property": "Bader charges", "method": {"name": "r²SCAN, with Bader's analysis of the density", "program": "our DFT code", "known_error": "In our tests on over 100 crystals, our DFT code's and VASP's mean charges of an element differed by 0.01 e in the median, and by about 0.3 e at most, in perchlorates, where our DFT code's match a calculation with all the electrons."}, "notes": ["A Bader charge is not an oxidation state: in a salt it's usually smaller, and in an alloy it also counts how the atoms share the space.", "Our own script averages the atoms' charges, and gives any maximum of the density on a bond between two like atoms of a non-metal or metalloid to those atoms.", "The values leave out spin–orbit coupling.", "The remaining notes are on the crystal's structure and ground state.", "Few compounds of Pa have been made, so a missing competing phase is likelier than usual.", "The gap in r²SCAN is typically 20 to 30% too narrow, by our tests.", "With spin–orbit coupling a gap in r²SCAN is usually too narrow, so it needn't be nearer the real one than the gap without.", "r²SCAN can choose the wrong magnetic order, or give one to a crystal that really has none."], "structure": {"cell": {"a": 3.873, "c": 18.394}, "sites": [["Gd", "3a", 0, 0, 0], ["Pa", "3b", 0, 0, 0.5], ["O", "6c", 0, 0, 0.1315], ["O", "6c", 0, 0, 0.3819]], "relaxed_in": "r²SCAN", "starting_structure": "a calculated one from the Alexandria database"}, "values": {"mean_charges_e": {"Gd": 2.2, "Pa": 2.98, "O": -1.3}, "mean_basin_volumes_Å3": {"Gd": 14.0, "Pa": 14.8, "O": 12.7}}, "ground_state": {"method": "r²SCAN", "program": "our DFT code", "energy_above_hull_meV_per_atom": 0, "magnetic_order": "antiferromagnetic"}, "run_times": {"this_property": ["Our DFT code, r²SCAN single point with Bader charges (24 atoms, 128 k-points, spin-polarised): 43 s on 16 vCPUs (AMD EPYC)."]}}